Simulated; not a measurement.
{"title": "Selective deposition: a molecule's loss from a full layer of aniline on bare W(110), by NH₃ [ammonia]", "notation": "A star marks what is bound to the surface. Where an atom or a bond is called the face's, it may be the layer's.", "scope": "Only a few sorts of loss were searched, and “the by-product” is whatever leaves the layer. The co-reactant has to react within the layer. Any that splits elsewhere on the metal and diffuses in is left out. No other isomer of what leaves was searched.", "series": [{"series": "Selective deposition: a molecule's loss from a layer of aniline on each surface, by NH₃ [ammonia]", "what_changes": "the surface"}, {"series": "Selective deposition: a molecule's loss from a layer of each inhibitor on bare W(110), by NH₃ [ammonia]", "what_changes": "the inhibitor"}, {"series": "Selective deposition: a molecule's loss from a layer of aniline on bare W(110), by each co-reactant", "what_changes": "the co-reactant"}], "method": {"slab": "The slab was cut from the bulk crystal, with 4 atomic layers. The lowest 2 are held at the bulk's places. Its pattern was then repeated in a wider cell. It carries a layer of C₆H₆N from aniline, held by N–W and C–W bonds (aniline → C₆H₆N* + ½ H₂), with 4 in the cell, or 2.7 per nm². Learned potentials proposed that packing, and it's full by our own criterion. For each sort of loss up to three molecules were tried, from the half that the potential finds better held (or the nearest pairs, for a disulfide), and the easiest is given. A weaker one may go sooner, and the last ones later. For this record DFT relaxed all but the 42 held atoms of the slab's 136 (W₈₄C₂₄H₂₄N₄), in a periodic cell of 12.94 by 12.94 Å at 118° (1.48 nm²) that is 27.5 Å high.", "dft": "Plane-wave PAW DFT, with a cutoff of 510 eV (around which the plane waves fade out), a 2×2 mesh of k-points shifted from Γ by 0.5 and 0.5 of a step, Gaussian smearing of 0.2 eV and a dipole correction. Each gas is one molecule in a box, at the same cutoff. Structures were converged on r²SCAN+rVV10's own forces, to 0.03 eV/Å unless a doubt says otherwise, by our optimiser, in which a learned potential only chooses the next point. Each energy is then a single point with a search for lower electronic states, magnetic ones included. The values in optB88-vdW, rev-vdW-DF2 and RPBE are such single points on r²SCAN+rVV10's structures, and not those methods' own minima or saddles. RPBE has no dispersion term, so can put a state that dispersion binds, as it does a large adsorbed molecule, far too high.", "search_for_poses": "The bound state is the lowest unreacted one that the searches for reactions met, so only places near the reacting sites were tried.", "search_for_reactions": "The sorts of reaction were chosen by rule, from the molecule's groups and the face's sites. Each was searched with the potential PET-MAD (PET-MAD-S 1.6, learned from r²SCAN without spin), with D3(BJ) added, from many docked starts at a few sites of each kind, by climbing from half-made bonds and by driving them. DFT followed the likeliest paths of the likeliest sorts, going by their tops and by how firmly their products are held. A product is its own path's, and a lower one may lie at another site. A saddle has a negative curvature in DFT, and was followed down on both sides. No barrier was searched for between the gas, the bound state and a path's own start. A lower path, or another reaction altogether, may exist.", "warnings": "The optimiser's points go through the program's interface for dynamics, which can warn of a trajectory's energy whenever the search jumps to an unrelated structure. A real change of electronic state at a given structure shows against its single point, and is then listed as a doubt.", "states": "All of these are r²SCAN+rVV10's, unless a key names another method. An atom's number is its place in the cell, and a bonded neighbour is any atom within about 1.3 times the sum of the covalent radii, which at a saddle can be a mere contact. Energies count from the surface before the step, with any arriving gas far away. An imaginary wavenumber is from DFT's curvature along a direction that the optimiser's model gave, so its size is a lower limit. Where a molecule has no bound empty level, its LUMO is a state of its box. A d band's centre is taken from 10 eV below the Fermi level to 5 eV above. The dipole is the whole cell's, and is positive where its positive end is on top. Lists of vibrations hold the other atoms still, and so can give a smaller imaginary one. Positions are those of the molecule and the atoms that hold it, with the vacuum along +z."}, "known_errors": ["This method's transition states missed our check against measurements: r²SCAN+rVV10 put 18 of 19, mostly of small molecules on silicon and metals, lower against the gas than experiments do, and was off by 0.38 eV on average (76% of their mean size, or 3.7 decades in a rate at 250 °C), and rev-vdW-DF2 by 0.30 eV (59%). A second check judged r²SCAN+rVV10's mean errors by pass marks that we fixed beforehand. Its measurements are mostly of small molecules, and its desorptions mostly of weakly bound ones, near 200 K. The 55 free-energy barriers to desorption from metals were 22% off, mostly too high, which passes, but is no better than guessing one value for all (rev-vdW-DF2 was 30% off, mostly too low, and misses). Without Au and Ag r²SCAN+rVV10's error is 32%, which would miss. The 31 on bare oxides and graphite were 18% off, which passes (rev-vdW-DF2 was 29% off, and misses). The 20 prefactors of desorption were 1.5 decades off, mostly too high, which only just passes, but is no better than guessing one value for all. The 16 free-energy barriers to a first reaction on metals were 26% off, mostly too low, which misses (rev-vdW-DF2 was 26% off, mostly too low, and misses). The 14 free-energy barriers to a layer's decomposition on metals were 51% off, mostly too high, which misses, and is no better than guessing one value for all (rev-vdW-DF2 was 50% off, and misses). The worst was four times too high, in a perfect layer that left its fragments no free site, and 3 more layers gave no value. The 10 chances that a precursor reacts at a collision were 4.2 decades off, too high in 8, which misses, and is no better than guessing one value for all (rev-vdW-DF2 was 4.0 decades off, too high in 8, and misses). About half of those references are our estimates from the dose that saturates a face, whereas the calculation is for its best site. The 12 chances that H₂ or CH₄ reacts at a collision with a metal were 1.6 decades off, too high in 12, which passes (rev-vdW-DF2 was 1.0 decades off, too high in 10, and passes). The 43 full layers' densities were 27% off, which misses. On metals the outcome was right for 42 of 43 molecules that react on heating, and 18 of 27 that leave whole, which misses. Another 5 of its slowest cases hadn't ended. No rate was checked for a precursor of Mo, Ru or Hf, on a native oxide, or for any precursor on a layer.", "Outside the rates, energies are electronic ones, extrapolated to no smearing, with no zero-point, thermal or entropy terms and no spin–orbit coupling. They hold for this slab and coverage, and the slab's size wasn't varied for this case.", "The layer is one small, perfect patch, and its neighbours' rearranging adds noise to every energy. A molecule beside a gap, a step or an earlier loss may go much sooner. One that has made further bonds to the face or to its neighbours, which this layer leaves out, may go much later.", "These are calculated steps on ideal slabs, and no forecast of whether or where a film grows, even where the methods agree. A rule that we built on such steps called 22 of 50 published cases of selective deposition rightly (44%), where always saying “no selectivity” gets 25."], "doubts": ["Some of these results are doubtful; see the notes after them."], "binding": {"value": {"quantity": "adsorption energy, which is negative where it binds. With its sign turned it's the barrier to desorption, if none lies in the way of adsorption"}, "held_by": "1 bond between its N and the face's W", "shortest_distances_Å": {"its N to the face's W": 2.32}, "states": {"the surface alone": {"bonded_neighbours_Å": {"W76": "10 W at 2.64 to 3.19"}, "bader_charges_e": {"W76": 0.02}, "work_function_eV": 3.12, "d_band_centres_from_the_fermi_level_eV": {"W76": -0.28}, "dipole_e_Å": 1.58}, "the free molecule": {"bonded_neighbours_Å": {"N137": "H139 1.01, H138 1.01, H140 1.01", "H139": "N137 1.01"}, "bader_charges_e": {"N137": -1.05, "H139": 0.35}, "homo_lumo_gap_eV": {"r²SCAN+rVV10": 6.23}}, "the bound molecule": {"bonded_neighbours_Å": {"W76": "N137 2.32, 10 W at 2.67 to 3.26", "N137": "H139 1.02, H140 1.02, H138 1.02, W76 2.32", "H139": "N137 1.02"}, "bader_charges_e": {"W76": 0.27, "N137": -1.13, "H139": 0.4, "sum over the atoms from the gas": 0.04}, "work_function_eV": 2.94, "dipole_e_Å": 1.73}}, "vibrations": {"method": "r²SCAN+rVV10, harmonic, with imaginary wavenumbers written as negative", "moving_atoms": "H4N", "zero_point_energy_less_the_reactants_eV": 0.12, "wavenumbers_per_cm": [3508, 3504, 3384, 3176, 1641, 1610, 1173, 1137, 685, 560, 509, 380, 294, 231, 191]}, "positions_Å": "W76 -2.67 1.73 12.72; N137 -2.58 2.22 14.99; H138 -1.79 2.82 15.23; H139 -3.41 2.77 15.17; H140 -2.58 1.43 15.63"}, "reactions": [{"sort": "the group's replacement by the co-reactant", "equation": "C₆H₆N* + NH₃ → aniline + NH₂*", "reacting_bonds": {"where_the_path's_search_began": "at a W atom bonded to one C, one N and ten W, for the second molecule that was tried", "bonds_to_form": ["H138–N85"], "bonds_to_break": ["N137–H138"], "pairs_that_the_search_drew_together": ["N137–W81"], "bonds_free_to_break_or_stay": ["N85–W64", "N85–W81", "C86–W80", "C86–W81", "C86–W84", "C87–W80", "C88–W80", "C89–W79", "C89–W80", "C89–W83", "C90–W83", "C90–W84", "C91–W84"]}, "outcome": "One saddle was found on the path.", "values": [{"quantity": "barrier, from the bound molecule to the highest saddle"}, {"quantity": "energy of the highest saddle, from the reactants apart", "eV": {"optB88-vdW": 0.4, "rev-vdW-DF2": 0.38, "RPBE": 1.0}}, {"quantity": "reaction energy with all the products on the surface, from the reactants apart"}, {"quantity": "reaction energy with the by-product in the gas, from the reactants apart"}, {"quantity": "desorption energy of the by-product, which includes the surface's relaxation afterwards, with no barrier searched for"}], "states": [{"state": "the path's start", "is": "a minimum", "energy_eV": -0.41, "lengths_Å": {"H138–N85": 2.93, "N137–H138": 1.02, "N137–W81": 3.41, "N85–W64": 2.29, "N85–W81": 2.16, "C86–W80": 2.6, "C86–W81": 2.81, "C86–W84": 2.41, "C87–W80": 2.23, "C88–W80": 2.4, "C89–W79": 2.59, "C89–W80": 3.05, "C89–W83": 2.45, "C90–W83": 2.27, "C90–W84": 2.79, "C91–W84": 2.21}, "bonded_neighbours_Å": {"W64": "N85 2.29, N124 2.32, 10 W at 2.65 to 3.26", "W79": "C89 2.59, 10 W at 2.70 to 3.25", "W80": "C87 2.23, C88 2.40, C86 2.60, 10 W at 2.69 to 3.24", "W81": "N85 2.16, 10 W at 2.65 to 3.27", "W83": "C90 2.27, C89 2.45, 10 W at 2.68 to 3.24", "W84": "C91 2.21, C86 2.41, 10 W at 2.65 to 3.27", "N85": "H92 1.02, C86 1.45, W81 2.16, W64 2.29", "C86": "C87 1.44, C91 1.45, N85 1.45, W84 2.41, W80 2.60", "C87": "H93 1.07, C88 1.42, C86 1.44, W80 2.23", "C88": "H94 1.08, C87 1.42, C89 1.46, W80 2.40", "C89": "H95 1.09, C88 1.46, C90 1.48, W83 2.45, W79 2.59", "C90": "H96 1.08, C89 1.48, C91 1.48, W83 2.27", "C91": "H97 1.09, C86 1.45, C90 1.48, W84 2.21", "N137": "H139 1.02, H140 1.02, H138 1.02, W76 2.32", "H138": "N137 1.02"}, "bader_charges_e": {"W64": 0.51, "W80": 0.28, "W81": 0.29, "W84": 0.3, "N85": -1.24, "C86": 0.13, "C87": -0.19, "C88": -0.2, "C90": -0.24, "C91": -0.21, "N137": -1.13, "H138": 0.4, "sum over the atoms from the gas": 0.04}, "work_function_eV": 2.94, "dipole_e_Å": 1.73, "other_bonds_since_the_reactants": "W76–N137 formed"}, {"state": "the saddle", "is": "a saddle", "lengths_Å": {"H138–N85": 1.21, "N137–H138": 1.37, "N137–W81": 3.26, "N85–W64": 3.37, "N85–W81": 2.2, "C86–W80": 2.53, "C86–W81": 2.75, "C86–W84": 2.75, "C87–W80": 2.22, "C88–W80": 2.41, "C89–W79": 2.61, "C89–W80": 3.11, "C89–W83": 2.34, "C90–W83": 2.31, "C90–W84": 2.5, "C91–W84": 2.17}, "angles_deg": {"N137–H138–N85": 160, "W64–N85–H138": 141, "W81–N85–H138": 95}, "imaginary_wavenumber_per_cm": 893, "bonded_neighbours_Å": {"W64": "N124 2.23, 10 W at 2.64 to 3.18", "W79": "C88 2.42, C89 2.61, 10 W at 2.72 to 3.23", "W80": "C87 2.22, C88 2.41, C86 2.53, 10 W at 2.66 to 3.24", "W81": "N85 2.20, 10 W at 2.64 to 3.27", "W83": "C90 2.31, C89 2.34, 10 W at 2.67 to 3.24", "W84": "C91 2.17, C90 2.50, 10 W at 2.67 to 3.20", "N85": "H92 1.01, H138 1.21, C86 1.42, W81 2.20", "C86": "C87 1.42, C91 1.46, N85 1.42, W80 2.53", "C87": "H93 1.07, C86 1.42, C88 1.43, W80 2.22", "C88": "H94 1.07, C87 1.43, C89 1.46, W80 2.41, W79 2.42", "C89": "H95 1.09, C88 1.46, C90 1.48, W83 2.34, W79 2.61", "C90": "H96 1.08, C89 1.48, C91 1.49, W83 2.31, W84 2.50", "C91": "H97 1.09, C86 1.46, C90 1.49, W84 2.17", "N137": "H139 1.02, H140 1.02, W76 2.18", "H138": "N85 1.21"}, "bader_charges_e": {"W64": 0.29, "W79": 0.33, "W80": 0.27, "W81": 0.3, "W83": 0.27, "W84": 0.37, "N85": -1.23, "C86": 0.22, "C87": -0.18, "C88": -0.28, "C89": -0.27, "C90": -0.29, "C91": -0.23, "N137": -1.22, "H138": 0.51}, "work_function_eV": 3.03, "dipole_e_Å": 1.66, "other_bonds_since_the_reactants": "W76–N137 formed"}, {"state": "the path's end", "is": "a minimum", "lengths_Å": {"H138–N85": 1.05, "N137–H138": 1.8, "N137–W81": 3.31, "N85–W64": 3.32, "N85–W81": 2.25, "C86–W80": 2.53, "C86–W81": 2.78, "C86–W84": 2.72, "C87–W80": 2.23, "C88–W80": 2.41, "C89–W79": 2.56, "C89–W80": 3.1, "C89–W83": 2.36, "C90–W83": 2.29, "C90–W84": 2.53, "C91–W84": 2.18}, "bonded_neighbours_Å": {"W64": "N124 2.25, 10 W at 2.64 to 3.18", "W79": "C88 2.44, C89 2.56, 10 W at 2.71 to 3.24", "W80": "C87 2.23, C88 2.41, C86 2.53, 10 W at 2.66 to 3.25", "W81": "N85 2.25, 10 W at 2.64 to 3.27", "W83": "C90 2.29, C89 2.36, 10 W at 2.67 to 3.25", "W84": "C91 2.18, C90 2.53, 10 W at 2.67 to 3.20", "N85": "H92 1.01, H138 1.05, C86 1.43, W81 2.25", "C86": "C87 1.41, C91 1.46, N85 1.43, W80 2.53", "C87": "H93 1.07, C86 1.41, C88 1.43, W80 2.23", "C88": "H94 1.07, C87 1.43, C89 1.46, W80 2.41, W79 2.44", "C89": "H95 1.09, C88 1.46, C90 1.49, W83 2.36, W79 2.56", "C90": "H96 1.08, C89 1.49, C91 1.49, W83 2.29, W84 2.53", "C91": "H97 1.09, C86 1.46, C90 1.49, W84 2.18", "N137": "H139 1.01, H140 1.02, W76 2.09", "H138": "N85 1.05"}, "bader_charges_e": {"W64": 0.28, "W79": 0.34, "W80": 0.27, "W83": 0.28, "W84": 0.37, "N85": -1.21, "C86": 0.19, "C87": -0.17, "C88": -0.27, "C89": -0.28, "C90": -0.29, "C91": -0.23, "N137": -1.23, "H138": 0.48}, "work_function_eV": 3.01, "dipole_e_Å": 1.67, "other_bonds_since_the_reactants": "W76–N137 and W79–C88 formed"}, {"state": "the surface after the step", "is": "a minimum", "lengths_Å": {"N137–W81": 2.17}, "bonded_neighbours_Å": {"W64": "N124 2.39, 10 W at 2.69 to 3.19", "W79": "C129 2.62, 10 W at 2.70 to 3.22", "W80": "10 W at 2.62 to 3.18", "W81": "N137 2.17, 10 W at 2.69 to 3.24", "W83": "10 W at 2.67 to 3.16", "W84": "10 W at 2.65 to 3.20", "N137": "H140 1.02, H139 1.02, W76 2.17, W81 2.17"}, "bader_charges_e": {"W64": 0.16, "W79": 0.11, "W80": -0.08, "W81": 0.28, "W83": -0.08, "W84": -0.09, "N137": -1.3}, "work_function_eV": 3.3, "dipole_e_Å": 1.43, "other_bonds_since_the_reactants": "W76–N137 formed"}, {"state": "the leaving gas", "is": "a molecule of C₆H₇N", "lengths_Å": {"H138–N85": 1.01}, "bonded_neighbours_Å": {"N85": "H138 1.01, H92 1.01, C86 1.39", "C86": "N85 1.39, C91 1.40, C87 1.40", "C87": "H93 1.08, C88 1.39, C86 1.40", "C88": "H94 1.08, C87 1.39, C89 1.39", "C89": "H95 1.08, C88 1.39, C90 1.39", "C90": "H96 1.08, C91 1.39, C89 1.39", "C91": "H97 1.08, C90 1.39, C86 1.40", "H138": "N85 1.01"}, "bader_charges_e": {"N85": -1.15, "C86": 0.42, "C87": -0.02, "C88": -0.01, "C89": -0.02, "C90": -0.01, "C91": -0.02, "H138": 0.39}, "homo_lumo_gap_eV": {"r²SCAN+rVV10": 4.29}}], "vibrations_at_its_top": {"method": "r²SCAN+rVV10, harmonic, with imaginary wavenumbers written as negative", "moving_atoms": "C6H9N2", "zero_point_energy_less_the_reactants_eV": 0.02, "wavenumbers_per_cm": [3521, 3510, 3437, 3283, 3249, 3225, 3075, 3059, 1706, 1566, 1498, 1459, 1400, 1357, 1328, 1289, 1268, 1183, 1161, 1112, 1102, 988, 958, 900, 855, 815, 789, 767, 742, 738, 720, 694, 688, 649, 572, 571, 520, 510, 497, 459, 450, 401, 367, 321, 305, 283, 248, 185, 158, 150, -905]}, "positions_Å": {"the saddle": "W64 2.30 3.84 12.69; W76 -2.69 1.75 12.79; W79 0.17 -2.70 12.77; W80 -0.10 0.02 12.67; W81 -0.12 2.80 12.69; W83 2.68 -1.65 12.67; W84 2.56 1.09 12.76; N85 0.12 2.49 14.86; C86 0.68 1.19 14.76; C87 -0.25 0.13 14.88; C88 0.14 -1.24 14.70; C89 1.54 -1.64 14.72; C90 2.50 -0.50 14.68; C91 2.12 0.92 14.88; H92 0.67 3.15 15.39; H93 -1.21 0.32 15.32; H94 -0.58 -1.89 15.14; H95 1.82 -2.44 15.40; H96 3.41 -0.77 15.19; H97 2.66 1.49 15.63; N137 -2.41 2.18 14.92; H138 -1.07 2.42 15.09; H139 -2.95 2.97 15.26; H140 -2.67 1.40 15.52", "the surface after the step": "W64 2.29 3.84 12.72; W76 -2.64 1.68 12.74; W79 0.16 -2.74 12.71; W80 0.02 -0.05 12.60; W81 -0.18 2.77 12.73; W83 2.67 -1.67 12.64; W84 2.53 1.13 12.62; N137 -1.41 2.22 14.43; H139 -1.63 3.00 15.05; H140 -1.11 1.44 15.01"}}], "notes_on_the_results": {"doubts": ["The layer is crowded, in that its weakest molecule gains 1.6 eV less than a lone one in r²SCAN+rVV10. Any one molecule's loss can relieve that, so a fast loss may only thin the layer.", "The face has rearranged under the bound molecule, in that 1 of its W–C bonds parted. The binding includes that, and no barrier to it was searched for."]}, "run_times": ["r²SCAN+rVV10 relaxation, with the learned potential PET-MAD choosing the steps, 5 runs (126 to 140 atoms): 481 to 864 s each on 16 vCPUs (AMD EPYC, Intel Xeon).", "r²SCAN+rVV10 single point, with a search for lower electronic states, 8 runs (126 to 140 atoms): 790 to 4,095 s each on 16 vCPUs (AMD EPYC, Intel Xeon).", "r²SCAN+rVV10 relaxation of a molecule in the DFT code, with the learned potential PET-MAD choosing the steps, 2 runs (4 to 14 atoms): 13 to 31 s each on 8 vCPUs (AMD EPYC).", "r²SCAN+rVV10 single point of a molecule in the DFT code, with a search for lower electronic states, 2 runs (4 to 14 atoms): 14 to 36 s each on 8 vCPUs (AMD EPYC).", "search for the step's paths with the learned potential PET-MAD and D3(BJ) (140 atoms): 3,203 s on 32 vCPUs (Intel Xeon).", "r²SCAN+rVV10 search for saddles and their ends in the DFT code, with the learned potential PET-MAD choosing the steps (140 atoms): 1,145 s on 16 vCPUs (AMD EPYC).", "anneals by molecular dynamics, and relaxations with a learned potential, and not DFT (126 atoms): 60 s on one shared H100.", "rev-vdW-DF2 single point of a molecule in the DFT code, with a search for lower electronic states, 2 runs (4 to 14 atoms): 10 to 18 s each on 8 vCPUs (AMD EPYC).", "optB88-vdW single point of a molecule in the DFT code, with a search for lower electronic states, 2 runs (4 to 14 atoms): 10 to 18 s each on 8 vCPUs (AMD EPYC).", "RPBE single point of a molecule in the DFT code, with a search for lower electronic states, 2 runs (4 to 14 atoms): 6 to 10 s each on 8 vCPUs (AMD EPYC).", "rev-vdW-DF2 single point, with a search for lower electronic states (136 atoms): 470 s on 16 vCPUs (AMD EPYC).", "optB88-vdW single point, with a search for lower electronic states (136 atoms): 496 s on 16 vCPUs (AMD EPYC).", "RPBE single point, with a search for lower electronic states (136 atoms): 434 s on 16 vCPUs (AMD EPYC).", "rev-vdW-DF2 single points on 4 structures in the DFT code, with a search for lower electronic states (140 atoms): 1,614 s on 16 vCPUs (AMD EPYC).", "optB88-vdW single points on 4 structures in the DFT code, with a search for lower electronic states (140 atoms): 4,740 s on 16 vCPUs (Intel Xeon).", "RPBE single points on 4 structures in the DFT code, with a search for lower electronic states (140 atoms): 3,724 s on 16 vCPUs (Intel Xeon).", "r²SCAN+rVV10 force constants by finite differences in the DFT code, 8 runs (126 to 140 atoms): 765 to 7,091 s each on 16 vCPUs (AMD EPYC, Intel Xeon).", "r²SCAN+rVV10 force constants by finite differences in the DFT code, 2 runs (4 to 14 atoms): 52 to 626 s each on 8 vCPUs (AMD EPYC, Intel Xeon)."]}